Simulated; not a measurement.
{"formula": "Ag2In2Te3Se", "space_group": "C2", "property": "piezoelectric response", "method": {"name": "r²SCAN+rVV10, from the Berry phases and stresses of strained cells, the Born charges and the vibrations at Γ, at 0 K, with the response to a field in r²SCAN", "program": "dft", "known_error": "In our tests of r²SCAN on three crystals like wurtzite, d₃₃ was 2 to 20% from the measured one, and a soft crystal's coefficients, or those whose electrons' and atoms' parts largely cancel, can be much further off."}, "notes": ["The coefficients are the independent ones of one domain, in Voigt's notation, with x along a and y in the plane of a and b. e is for a held strain, and d for a free crystal.", "The values leave out spin–orbit coupling.", "The remaining notes are on the crystal's structure and ground state.", "The ground state's two gaps alone don't show whether spin–orbit coupling has inverted the bands.", "r²SCAN+rVV10 puts Cu's and Ag's filled d levels too high, so such a compound's gap is typically 0.6 to 1.1 eV too narrow, and can close.", "With spin–orbit coupling a gap in r²SCAN+rVV10 is usually too narrow, unless the bands are inverted, so it needn't be nearer the real one than the gap without."], "caution": "Some of these results are doubtful; see the notes after them.", "structure": {"cell": {"a": 13.976, "b": 6.409, "c": 6.364, "beta": 116.45}, "sites": [["Ag", "4c", 0.1182, 0, 0.8542], ["In", "4c", 0.1224, 0.4797, 0.381], ["Te", "2a", 0, 0.739, 0], ["Te", "4c", 0.2503, 0.7358, 0.7579], ["Se", "2b", 0, 0.2464, 0.5]], "relaxed_in": "r²SCAN+rVV10", "starting_structure": "a calculated one from the Open Quantum Materials Database"}, "values": {"largest_longitudinal_e_C_per_m2": null, "largest_longitudinal_d_pC_per_N": null, "largest_shear_d_pC_per_N": null, "size_of_hydrostatic_d_pC_per_N": null, "largest_longitudinal_g_mV_m_per_N": null, "largest_thickness_coupling_k2_percent": null, "largest_shear_thickness_coupling_k2_percent": null, "largest_clamped_film_e31f_C_per_m2": null, "largest_harvesting_figure_GPa": null, "e_C_per_m2": null, "d_pC_per_N": null}, "ground_state": {"method": "r²SCAN+rVV10", "program": "dft", "energy_above_hull_meV_per_atom": 6, "magnetic_order": "none"}, "notes_on_the_results": {"notes": ["The numbers that follow are only as calculated, and are too unsure to count as results. The response to a field didn't converge with the k-points. The DFT code puts the error of ε∞ at 1.6.", "Piezoelectric stress coefficients, with x along a and y in the plane of a and b: e₁₄ = 0.01, e₁₆ = −0.10, e₂₁ = −0.12, e₂₂ = −0.02, e₂₃ = 0.12, e₂₅ = 0.08, e₃₄ = 0.10 and e₃₆ = 0.09 C/m². Strain coefficients, for a free crystal, as calculated but too unsure to count: d₁₄ = 0.6, d₁₆ = −5.0, d₂₁ = −3.0, d₂₂ = −1.1, d₂₃ = 4.1, d₂₅ = 3.4, d₃₄ = 5.4 and d₃₆ = 4.5 pC/N.", "Elastic constants, with the atoms free and no field: C₁₁ = 64.1, C₁₂ = 41.2, C₁₃ = 34.0, C₂₂ = 58.0, C₂₃ = 41.7, C₃₃ = 62.9, C₄₄ = 18.5, C₅₅ = 11.8, C₆₆ = 19.6, C₁₅ = −5.7, C₂₅ = 0.7, C₃₅ = 5.1 and C₄₆ = −0.4 GPa.", "The longitudinal e is largest in size along (x, y, z) = (−0.78, 0.59, 0.20), at −0.14 C/m². Of that, +0.66 comes from the electrons with the atoms held, and −0.80 from the atoms' shifts.", "A plate's most nearly longitudinal thickness vibration has a coupling k² of up to 0.3%, with the plate's normal along (x, y, z) = (−0.77, 0.60, 0.20). Along it, the static permittivity with the cell held is 12.1, and the stiffness against stretching is 73 GPa. A shear thickness vibration's k² is up to 1.0%, with the normal along (x, y, z) = (−0.36, 0.71, 0.61).", "In a film that its substrate holds in the plane, the transverse coefficient e₃₁,f, which is the charge on its faces for a stretch in the plane, is up to 0.16 C/m² in size, with the film's normal along (x, y, z) = (−0.80, 0.56, 0.19). The harvesting figure e₃₁,f²/ε is up to 0.2 GPa, with the normal along (x, y, z) = (−0.80, 0.57, 0.19), where the film's relative permittivity is 12.2.", "In size, the largest longitudinal d is 3.8 pC/N, along (x, y, z) = (0.19, 0.55, 0.81). The largest voltage coefficient g of a plate with electrodes on its faces, which is d over the free crystal's permittivity, both along its normal, is 35.7 mV m/N, along (x, y, z) = (0.18, 0.55, 0.81). The largest shear coefficient of any cut is 7.9 pC/N in size, with the field along (x, y, z) = (−0.35, 0.72, 0.61), and the shear in a plane that contains the field. The hydrostatic coefficient, which is the polarisation that an equal pressure on all sides gives, is 0.1 pC/N in size. For a field along the polar axis, in whichever sense gives the larger result, the least of the three principal strain coefficients is −3.4 pC/N.", "The electrons' and the atoms' parts largely cancel, so e and the figures that follow from it are rough."]}, "run_times": {"this_property": ["r²SCAN+rVV10 finite-difference Γ-point phonons with their ground state (8 atoms, 147 k-points): 12 min on 16 vCPUs (Intel Xeon).", "r²SCAN DFPT permittivity and Born charges with their ground state (8 atoms, 147 k-points, 960-point k-mesh for the field's response in a reduced basis): 11 min on 16 vCPUs (Intel Xeon).", "r²SCAN DFPT permittivity and Born charges with their ground state (8 atoms, 600 k-points, 3,640-point k-mesh for the field's response in a reduced basis): 55 min on 32 vCPUs (AMD EPYC).", "r²SCAN+rVV10 single point with Berry-phase polarisation, 9 runs (8 atoms, 7×7×7 k-mesh): 49 s to 2.4 min each on 16 vCPUs, summing to 13 min.", "Together these used 39 vCPU-hours."]}}